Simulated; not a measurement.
{"formula": "La3TaO7", "space_group": "Cmcm", "property": "barrier to an ion's migration", "of": {"ion": "La", "charge": 3, "mechanism": "vacancy", "path": "the easiest that leads in all three directions"}, "method": {"name": "r²SCAN in a supercell, on paths from nudged elastic bands in the learned potential PET-MAD", "program": "The DFT code, with UPET 0.3.1 and ASE 3.30 for the paths"}, "notes": ["The barrier is the least energy, above the lowest form of one isolated vacancy, at which the hops that were found join into one network in three directions. The energy to make the vacancy, its binding to other defects, and zero-point motion are left out.", "The supercell has 88 atoms and repeats every 10.9 Å, with the crystal's lattice held. The vacancy is made by removing La³⁺, against a uniform background charge, so no polaron goes with it. A real vacancy may take a lower charge than that.", "The potential's own values come from structures that the learned potential PET-MAD relaxed and DFT didn't. The potential was trained on r²SCAN, and has no notion of charge.", "Within one search, any second potential only recalculates the energies, with no atom moved, and its figures aren't given here.", "An element's sites are numbered in the order in which the structure lists them.", "Fixed settings of the search for hops, unless a run says otherwise: BFGS relaxes the defect's forms to 0.015 eV/Å or for 150 steps, whichever comes first. A band starts with 5 to 9 images between its ends, and has springs of 1 eV/Å² and the improved tangent. FIRE moves it to 0.3 eV/Å or for 25 steps, and then, with its top image climbing and looser limits for the others, to 0.04 eV/Å or for 80 steps. A band that passes a resting place is split there. A top image that hasn't settled is then moved on its own, by BFGS. A hop is given up if its ends relax to other places, if over 0.12 eV/Å is left on its top image, or if an atom jumps over 2.2 Å between images. In a larger cell BFGS relaxes each form and saddle to 0.01 eV/Å or for 110 steps, with a saddle kept from moving along its band. Any band still running 120 minutes into the search is stopped, and so is any relaxation at 180 minutes.", "Fixed settings of DFT's correction of a hop: it takes up to 10 quasi-Newton steps, which start from the potential's force constants and move no atom over 0.2 Å. They end once the next is predicted to change the energy by under 0.02 eV, or 0.06 after the last that is allowed, and that change is added. A saddle whose first forces reach 0.15 eV/Å (rms) is also tested by a step off it, if any step is left.", "The values leave out spin–orbit coupling.", "The remaining notes are on the crystal's structure and ground state.", "In a wide-gap oxide of Ti, V, Nb, Ta, Mo or W, the gap in r²SCAN is typically 0 to 15% below the measured edge of absorption, by our tests."], "caution": "Some of these results are doubtful; see the notes after them.", "structure": {"cell": {"a": 11.198, "b": 7.58, "c": 7.778}, "sites": [["La", "4a", 0, 0, 0], ["La", "8g", 0.227, 0.2982, 0.25], ["Ta", "4b", 0, 0.5, 0], ["O", "4c", 0, 0.4375, 0.25], ["O", "8g", 0.1301, 0.0246, 0.25], ["O", "16h", 0.1242, 0.315, 0.533]], "relaxed_in": "r²SCAN", "starting_structure": "a calculated one from the Materials Project"}, "values": {"barrier_in_all_three_directions_eV": 2.4, "hops_calculated_in_DFT": [{"between": "La2 and La2", "length_Å": 3.99, "saddle_above_the_lowest_form_eV": 1.77}, {"between": "La2 and La2", "length_Å": 3.82, "direction": "in the ab plane", "saddle_above_the_lowest_form_eV": 2.05}, {"between": "La1 and La2", "length_Å": 3.93, "saddle_above_the_lowest_form_eV": 2.4}, {"between": "La1 and La2", "length_Å": 3.92, "saddle_above_the_lowest_form_eV": 2.81}], "energy_above_the_lowest_form_eV": {"La1": 0.0, "La2": 0.36}, "neighbours_of_the_moving_ion": {"at_the_limiting_saddle": "3 O at 2.18 to 2.37 Å", "nearest_other_atom_there": "O at 2.76 Å", "nearest_O_there_had_they_not_moved": "1.64 to 2.44 Å", "nearest_O_when_it_is_on_its_lattice_site": "6 at 2.34 to 2.52 Å"}, "by_the_learned_potential_alone": {"barrier_in_all_three_directions_without_size_correction_eV": null, "energies_along_the_limiting_hop_without_size_correction_eV": [0.0, 0.07, 0.76, 1.87, 2.23, 1.25, 0.53, 0.45, 0.36], "limiting_hop_bows_by_Å": 0.6}}, "ground_state": {"method": "r²SCAN", "program": "dft", "energy_above_hull_meV_per_atom": 0, "magnetic_order": "none"}, "notes_on_the_results": {"notes": ["As the potential relaxes it in this supercell, without DFT, the vacancy is lowest at La1. It is 0.34 eV higher at La2.", "The barrier isn't corrected for the strain between the defect and its periodic copies, which is often worth 0.1 eV. The potential's correction, from a cell of 264 atoms (15.6 Å), wasn't applied, since its energies, on structures that it relaxed and DFT didn't, shift there against each other by up to 0.76 eV, which is more than strain would explain, so the cell's size may matter more than usual. By a sum over point charges, the charge's interaction with its copies makes the barrier too high by about 1.3 eV divided by the static permittivity, which wasn't calculated.", "On the potential's vacancy and saddle, r²SCAN found forces of 0.10 eV/Å (rms). Relaxing them in r²SCAN moved atoms by up to 0.10 Å. That took 1 step for the vacancy and 1 step for the saddle.", "The easiest path, which crosses the crystal along c, takes 1.77 eV, by a calculation that rests partly on structures which only the potential relaxed.", "The potential's own barrier has no value, since the vacancy's forms shift against each other by 0.22 eV between supercells of 88 and 264 atoms. Taken as they stand, its energies give 2.23 eV in this supercell.", "The search follows a limited number of forms and hops, and can miss a lower path. Of 7 candidate hops, 5 were followed to a saddle."]}, "run_times": {"this_property": ["The learned potential PET-MAD, relaxations and nudged elastic bands for a vacancy's hops (87 atoms, at least 5 paths, minima and saddles relaxed again with 263 atoms): 11 min on 16 vCPUs (Intel Xeon).", "The learned potential PET-MAD, finite-difference Hessian to precondition DFT's steps, 6 runs (87 atoms): 1.7 to 1.8 min each on 4 vCPUs (AMD EPYC), summing to 11 min.", "r²SCAN single point, 12 runs (87 atoms, 1 k-point, charged cell): 20 to 58 s each on 4 vCPUs, summing to 8.1 min.", "Together these used 4.3 vCPU-hours."]}}